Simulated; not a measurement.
{"formula": "La2Zr2O7", "space_group": "Fd-3m", "property": "vacancy", "of": {"defect": "Zr vacancy", "charge": 0}, "method": {"name": "r²SCAN supercell, relaxed in a fixed cell", "program": "dft", "known_error": "In 25 pure metals the vacancy's energy was 0.3 eV from the measured one on average and up to 1.1 eV off, and five vacancies other than O's in compounds with a gap were 0.2 to 1.1 eV too low; no alloy or metallic compound was checked, and of magnetic compounds only two oxides, whose O vacancies were 0.3 and 0.9 eV too high."}, "notes": ["It is in a supercell of 88 atoms that repeats every 10.8 Å.", "In the compound the chemical potential of Zr is at most its element's, and wherever it is lower, the vacancy costs less by as much.", "Only the neutral defect was calculated, though in a crystal with a gap a charged one may cost less.", "The remaining notes are on the crystal's structure and ground state.", "The gap in r²SCAN is typically 20 to 30% too narrow, by our tests."], "caution": "Some of these results are doubtful; see the notes after them.", "values": {"formation_energy_with_its_atom_put_in_its_element_eV": 15.9, "the_same_with_no_atom_moved_eV": 18.88, "element_as": "ω-Zr (space group P6/mmm, lower in r²SCAN than its usual form)", "change_of_net_moment_muB": 2.0}, "structure": {"origin_choice": 2, "cell": {"a": 10.814}, "sites": [["La", "16c", 0, 0, 0], ["Zr", "16d", 0.5, 0.5, 0.5], ["O", "8a", 0.125, 0.125, 0.125], ["O", "48f", 0.4184, 0.125, 0.125]], "relaxed_in": "r²SCAN", "starting_structure": "a measured one from the Crystallography Open Database"}, "ground_state": {"method": "r²SCAN", "program": "dft", "energy_above_hull_meV_per_atom": 0, "magnetic_order": "none"}, "notes_on_the_results": {"notes": ["Relaxing moves the nearest atoms: 6 O by between 0.74 Å inwards and 0.40 Å outwards. The distances that shorten by 0.4 Å or more, to under 3.6 Å, are 1 O–O from 3.16 to 1.21 Å, 4 O–Zr from 4.06 to 3.49 Å and 2 O–O from 4.21 to 3.57 Å.", "The crystal's gap in r²SCAN is 4.56 eV, and the vacancy leaves 2.0 empty states in it, about 1.2 eV above the valence band. Its filled levels lie up to about 0.3 eV above the valence band.", "Many real oxides, nitrides and halides trap a hole on one or two anions beside a cation's vacancy, and a functional without exact exchange tends to spread it. So such a vacancy's empty levels may lie much deeper in the gap, and nothing here shows that it is a shallow acceptor.", "A learned potential (PET-OMat) gave DFT its first guess. It also pushed the atoms around this vacancy to look for other minima, and the lowest that it reached in that way led DFT to the form that counts. Such a search can miss a still lower one. Four further starting structures for DFT had a new bond or two between the vacancy's anions. Those gave no clearly lower form. Also relaxed: the same site from a starting structure with bonded anions, 0.21 eV higher (its largest move is O's 0.85 Å, its shortest new contact is O–O at 1.23 Å and its highest filled level lies about 0.4 eV above the valence band); the same site from a starting structure with bonded anions, 0.82 eV higher (its largest move is O's 2.42 Å, its shortest new contact is O–O at 1.46 Å and its highest filled level lies about 0.8 eV above the valence band); the same site from a starting structure with bonded anions, 1.49 eV higher (its largest move is O's 0.67 Å, its shortest new contact is O–O at 1.50 Å and its highest filled level lies about 1.1 eV above the valence band); the same site from the undistorted crystal, 1.96 eV higher.", "The remaining notes are on the crystal's structure and ground state.", "Learned potentials relaxed some other structures of this formula and put them higher, and DFT didn't calculate them, so one may still be lower."]}, "run_times": {"this_property": ["The learned potential PET-OMat, relaxations of a supercell with a vacancy (87 atoms, 1 defect position): 77 s on 16 vCPUs (AMD EPYC).", "r²SCAN relaxation in a fixed cell, 11 runs (4 k-points): from 23 s (87 atoms, 8 steps) to 2.3 min (87 atoms, spin-polarised, 15 steps) on 16 vCPUs (AMD EPYC), summing to 11 min.", "r²SCAN single point, 22 runs (87 atoms, spin-polarised): from 20 s (4 k-points) to 2.4 min (3×3×3 k-mesh) on 16 vCPUs (AMD EPYC), summing to 19 min.", "r²SCAN single point, 2 runs (22 atoms): 7 s (16 k-points) and 11 s (108 k-points) on 4 vCPUs (AMD EPYC).", "Together these used 8.4 vCPU-hours.", "Its runs, timed or not, include those on the perfect crystal, but not any shared ones behind its element's energy."]}}